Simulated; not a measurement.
{"material": "MgAl₂Se₄ on WS₂", "family": "stacked monolayers of unlike semiconductors", "design": {"first": "WS2", "second": "MgAl2Se4"}, "what": "The band offsets of one monolayer on another. The barrier for an electron is the second sheet's conduction edge less the first's, and for a hole the first's valence edge less the second's. Where a sheet's two faces are of different elements, the one named last faces the other sheet. A polar sheet's free structure may be given either way up. No sheet's stability was tested. Structures are Cartesian, in Å.", "method": "Each free sheet is relaxed in r²SCAN+rVV10 within its structure type, after a rough relaxation in PBEsol. Its band edges against the vacuum are HSE06's, with r²SCAN's shift by spin–orbit coupling. A slightly strained common cell, relaxed in r²SCAN+rVV10, adds the dipole that joining makes. It stands for a twisted or incommensurate stack, on which the spacing and binding depend. The sheets' mixing of states and screening of each other are left out, as are excitons, and an alloy is one ordered cell. All is in VASP, without spin polarisation.", "check_against_measurements": {"summary": "No barrier for electrons was scored against a measurement in this family. Five between dichalcogenides of Mo, W or Pt were missed by 0.07 eV on average (Baranowski 2017, Li 2021, Catanzaro 2023, Zhao 2024, Zhang 2025). The one that was found for another sheet, from MoS₂ into BN, is converted from two measurements for holes that disagree (Xing 2020, Huberich 2026), and the calculation is 1.3 eV under their mean. The barrier for holes failed its check, mostly through doubtful measurements that it missed by up to 2.8 eV, as from WSe₂ into SnS₂ (Zribi 2019). It was 0.4 to 0.5 eV too small into BN from three dichalcogenides (Ulstrup 2019, Sushko 2020, Magorrian 2022), and 0.4 too large from MoSe₂ into PbI₂ (Xiao 2020). From WS₂ into GaS it is 0.97 eV, against 0.58 for stoichiometric GaS and 0.92 for a sulphur-poor film (Lu 2021). The least change below is a guess from those misses. No binding energy was checked.", "properties": {"barrier for electrons": {"bar": "unchecked", "least_change_taken_as_resolved": "0.6 eV"}}, "failed": {"barrier for holes": "an error in a change of 1.12 eV, against a bar of 0.35 and 1.07 for predicting no change, mostly through three doubtful measurements among nine"}}, "caution": "Some of these results are doubtful; see the notes after them.", "first": {"name": "WS2", "formula": "WS2", "structure_type": "trigonal prisms, like MoS₂", "edges_against_the_facing_vacuum_eV": {"r2SCAN": {"valence": -5.894, "conduction": -3.929}, "HSE06": {"valence": -6.093, "conduction": -3.777}, "HSE06_with_spin_orbit_shift": {"valence": -5.878, "conduction": -3.834}}, "edges_in_this_cell's_zone": ["K", "K"], "gap_eV": 2.044, "least_direct_gap_eV": 2.044, "vacuum_rise_from_far_to_facing_side_eV": -0.0, "before_relaxing": {"symbols": ["S", "W", "S"], "cell": [[3.1702, 0.0, 0.0], [-1.5851, 2.745474, 0.0], [0.0, 0.0, 17.166287]], "positions": [[0.0, 1.830316, 7.0], [0.0, 0.0, 8.583144], [0.0, 1.830316, 10.166287]]}, "relaxed": {"symbols": ["S", "W", "S"], "cell": [[3.173337, 0.0, 0.0], [-1.586668, 2.74819, 0.0], [0.0, 0.0, 17.126216]], "positions": [[-0.0, 1.832127, 7.0], [-0.0, 0.0, 8.563108], [-0.0, 1.832127, 10.126216]]}}, "second": {"name": "MgAl2Se4", "formula": "MgAl2Se4", "structure_type": "octahedra between two planes of tetrahedra", "edges_against_the_facing_vacuum_eV": {"r2SCAN": {"valence": -5.153, "conduction": -3.225}, "HSE06": {"valence": -5.462, "conduction": -3.23}, "HSE06_with_spin_orbit_shift": {"valence": -5.329, "conduction": -3.228}}, "edges_in_this_cell's_zone": ["Γ", "Γ"], "gap_eV": 2.101, "least_direct_gap_eV": 2.101, "vacuum_rise_from_far_to_facing_side_eV": 0.0, "before_relaxing": {"symbols": ["Mg", "Se", "Se", "Al", "Al", "Se", "Se"], "cell": [[3.92225, 0.0, 0.0], [-1.961125, 3.396768, 0.0], [0.0, 0.0, 23.64387]], "positions": [[0.0, 0.0, 11.821935], [1.961125, 1.132256, 13.259772], [-0.0, 2.264512, 10.384098], [1.961125, 1.132256, 15.570261], [-0.0, 2.264512, 8.073609], [0.0, 0.0, 16.64387], [0.0, 0.0, 7.0]]}, "relaxed": {"symbols": ["Mg", "Se", "Se", "Al", "Al", "Se", "Se"], "cell": [[3.870182, 0.0, 0.0], [-1.935091, 3.351676, 0.0], [0.0, 0.0, 23.573022]], "positions": [[0.0, 0.0, 11.786511], [1.935091, 1.117225, 13.23052], [0.0, 2.234451, 10.342501], [1.935091, 1.117225, 15.516418], [0.0, 2.234451, 8.056604], [0.0, 0.0, 16.573022], [0.0, 0.0, 7.0]]}}, "alignment": "type II, with electrons in WS₂ and holes in MgAl₂Se₄, 1.57 eV apart", "barriers_from_first_into_second_eV": {"electron": 0.533, "hole": -0.476}, "stack": {"principal_strains": [[0.0074, 0.0074], [-0.0072, -0.0072]], "spacing_A": 3.602, "rigid_binding_meV_per_A2": 14.36, "rise_of_second_sheet_by_the_dipole_eV": -0.074, "before_relaxing": {"symbols": ["S", "W", "S", "S", "W", "S", "S", "W", "S", "S", "W", "S", "S", "W", "S", "S", "W", "S", "S", "W", "S", "S", "W", "S", "S", "W", "S", "S", "W", "S", "S", "W", "S", "S", "W", "S", "S", "W", "S", "Mg", "Se", "Se", "Al", "Al", "Se", "Se", "Mg", "Se", "Se", "Al", "Al", "Se", "Se", "Mg", "Se", "Se", "Al", "Al", "Se", "Se", "Mg", "Se", "Se", "Al", "Al", "Se", "Se", "Mg", "Se", "Se", "Al", "Al", "Se", "Se", "Mg", "Se", "Se", "Al", "Al", "Se", "Se", "Mg", "Se", "Se", "Al", "Al", "Se", "Se", "Mg", "Se", "Se", "Al", "Al", "Se", "Se", "Mg", "Se", "Se", "Al", "Al", "Se", "Se"], "cell": [[11.526396, 0.0, 0.0], [5.763199, 9.982153, 0.0], [0.0, 0.0, 30.038238]], "positions": [[10.196428, 7.934532, 7.0], [8.866459, 9.214295, 8.563108], [10.196428, 7.934532, 10.126216], [13.299689, 7.166674, 7.0], [11.96972, 8.446437, 8.563108], [13.299689, 7.166674, 10.126216], [4.876553, 6.398816, 7.0], [15.07298, 7.678579, 8.563108], [4.876553, 6.398816, 10.126216], [7.979814, 5.630958, 7.0], [6.649844, 6.910721, 8.563108], [7.979814, 5.630958, 10.126216], [11.083074, 4.8631, 7.0], [9.753105, 6.142863, 8.563108], [11.083074, 4.8631, 10.126216], [2.659938, 4.095242, 7.0], [12.856365, 5.375005, 8.563108], [2.659938, 4.095242, 10.126216], [5.763199, 3.327384, 7.0], [4.43323, 4.607147, 8.563108], [5.763199, 3.327384, 10.126216], [8.866459, 2.559526, 7.0], [7.53649, 3.83929, 8.563108], [8.866459, 2.559526, 10.126216], [11.96972, 1.791668, 7.0], [10.639751, 3.071432, 8.563108], [11.96972, 1.791668, 10.126216], [3.546584, 1.023811, 7.0], [2.216615, 2.303574, 8.563108], [3.546584, 1.023811, 10.126216], [6.649844, 0.255953, 7.0], [5.319875, 1.535716, 8.563108], [6.649844, 0.255953, 10.126216], [15.516304, 9.470247, 7.0], [8.423136, 0.767858, 8.563108], [15.516304, 9.470247, 10.126216], [7.093168, 8.70239, 7.0], [0.0, 0.0, 8.563108], [7.093168, 8.70239, 10.126216], [4.152133, 6.824769, 18.251727], [4.152132, 4.606513, 16.807718], [6.073199, 5.71564, 19.695737], [4.152132, 4.606513, 14.52182], [6.073199, 5.71564, 21.981634], [4.152133, 6.824769, 13.465216], [4.152133, 6.824769, 23.038238], [7.994265, 6.824769, 18.251727], [7.994264, 4.606513, 16.807718], [9.915331, 5.71564, 19.695737], [7.994264, 4.606513, 14.52182], [9.915331, 5.71564, 21.981634], [7.994265, 6.824769, 13.465216], [7.994265, 6.824769, 23.038238], [11.836397, 6.824769, 18.251727], [11.836396, 4.606513, 16.807718], [13.757463, 5.71564, 19.695737], [11.836396, 4.606513, 14.52182], [13.757463, 5.71564, 21.981634], [11.836397, 6.824769, 13.465216], [11.836397, 6.824769, 23.038238], [2.231066, 3.497384, 18.251727], [2.231066, 1.279128, 16.807718], [4.152132, 2.388256, 19.695737], [2.231066, 1.279128, 14.52182], [4.152132, 2.388256, 21.981634], [2.231066, 3.497384, 13.465216], [2.231066, 3.497384, 23.038238], [6.073198, 3.497384, 18.251727], [6.073198, 1.279128, 16.807718], [7.994265, 2.388256, 19.695737], [6.073198, 1.279128, 14.52182], [7.994265, 2.388256, 21.981634], [6.073198, 3.497384, 13.465216], [6.073198, 3.497384, 23.038238], [9.91533, 3.497384, 18.251727], [9.91533, 1.279128, 16.807718], [11.836397, 2.388256, 19.695737], [9.91533, 1.279128, 14.52182], [11.836397, 2.388256, 21.981634], [9.91533, 3.497384, 13.465216], [9.91533, 3.497384, 23.038238], [0.31, 0.17, 18.251727], [6.073198, 7.933897, 16.807718], [7.994265, 9.043025, 19.695737], [6.073198, 7.933897, 14.52182], [7.994265, 9.043025, 21.981634], [0.31, 0.17, 13.465216], [0.31, 0.17, 23.038238], [4.152132, 0.17, 18.251727], [9.91533, 7.933897, 16.807718], [11.836397, 9.043025, 19.695737], [9.91533, 7.933897, 14.52182], [11.836397, 9.043025, 21.981634], [4.152132, 0.17, 13.465216], [4.152132, 0.17, 23.038238], [7.994264, 0.17, 18.251727], [13.757462, 7.933897, 16.807718], [15.678529, 9.043025, 19.695737], [13.757462, 7.933897, 14.52182], [15.678529, 9.043025, 21.981634], [7.994264, 0.17, 13.465216], [7.994264, 0.17, 23.038238]]}, "relaxed": {"symbols": ["S", "W", "S", "S", "W", "S", "S", "W", "S", "S", "W", "S", "S", "W", "S", "S", "W", "S", "S", "W", "S", "S", "W", "S", "S", "W", "S", "S", "W", "S", "S", "W", "S", "S", "W", "S", "S", "W", "S", "Mg", "Se", "Se", "Al", "Al", "Se", "Se", "Mg", "Se", "Se", "Al", "Al", "Se", "Se", "Mg", "Se", "Se", "Al", "Al", "Se", "Se", "Mg", "Se", "Se", "Al", "Al", "Se", "Se", "Mg", "Se", "Se", "Al", "Al", "Se", "Se", "Mg", "Se", "Se", "Al", "Al", "Se", "Se", "Mg", "Se", "Se", "Al", "Al", "Se", "Se", "Mg", "Se", "Se", "Al", "Al", "Se", "Se", "Mg", "Se", "Se", "Al", "Al", "Se", "Se"], "cell": [[11.526396, 0.0, 0.0], [5.763199, 9.982153, 0.0], [0.0, 0.0, 30.299993]], "positions": [[10.196513, 7.933007, 7.002298], [8.866269, 9.214883, 8.557172], [10.195921, 7.935012, 10.115284], [13.297979, 7.167527, 7.001744], [11.969392, 8.446413, 8.55832], [13.301769, 7.166847, 10.113683], [4.877077, 6.399713, 7.000196], [15.073637, 7.678343, 8.556315], [4.87866, 6.397548, 10.108823], [7.980747, 5.630864, 7.001148], [6.651039, 6.910629, 8.555572], [7.978818, 5.628816, 10.112026], [11.083828, 4.864257, 7.002057], [9.752951, 6.142745, 8.558342], [11.083309, 4.86341, 10.114626], [2.659064, 4.096332, 7.000061], [12.856289, 5.375779, 8.556912], [2.66114, 4.09727, 10.108055], [5.763101, 3.327147, 7.0], [4.433519, 4.607597, 8.553503], [5.761303, 3.326644, 10.106912], [8.866535, 2.558686, 7.001511], [7.536092, 3.838303, 8.555571], [8.864743, 2.558316, 10.113694], [11.96762, 1.790784, 7.002061], [10.63876, 3.071754, 8.557549], [11.969715, 1.793516, 10.114848], [3.545425, 1.023877, 7.000688], [2.215573, 2.30509, 8.554971], [3.544331, 1.026325, 10.11048], [6.649251, 0.254998, 7.00144], [5.318625, 1.535531, 8.555087], [6.648302, 0.256071, 10.113219], [15.517892, 9.469695, 7.00232], [8.422539, 0.76669, 8.557319], [15.516796, 9.469903, 10.115778], [7.092893, 8.704507, 7.00209], [-1.1e-05, 0.000297, 8.560109], [7.093271, 8.702105, 10.114725], [4.153822, 6.824376, 18.508333], [4.152807, 4.607119, 17.063088], [6.073502, 5.715357, 19.9529], [4.151287, 4.606661, 14.782265], [6.072779, 5.715702, 22.233808], [4.148592, 6.826145, 13.716262], [4.151666, 6.824807, 23.299982], [7.996089, 6.824367, 18.508171], [7.995378, 4.607265, 17.063249], [9.915592, 5.715343, 19.953126], [7.994721, 4.606724, 14.782142], [9.914906, 5.715703, 22.233786], [7.99341, 6.826664, 13.71405], [7.993773, 6.824789, 23.29999], [11.838055, 6.82435, 18.50817], [11.837368, 4.607233, 17.063243], [13.757762, 5.715349, 19.953037], [11.8351, 4.60647, 14.78193], [13.757027, 5.715706, 22.233799], [11.834812, 6.824338, 13.712597], [11.835944, 6.824807, 23.299992], [2.232677, 3.496911, 18.50848], [2.231922, 1.279359, 17.063133], [4.15242, 2.387965, 19.952891], [2.230051, 1.278442, 14.781838], [4.151697, 2.38831, 22.233818], [2.229273, 3.494306, 13.717268], [2.230602, 3.497414, 23.299979], [6.074853, 3.496799, 18.50867], [6.074022, 1.279739, 17.063185], [7.994529, 2.387963, 19.953017], [6.073387, 1.277927, 14.782045], [7.993836, 2.388306, 22.233816], [6.074455, 3.498442, 13.720141], [6.072724, 3.497419, 23.299971], [9.91709, 3.49699, 18.508196], [9.916263, 1.279855, 17.062984], [11.836685, 2.387953, 19.953036], [9.915155, 1.278681, 14.781335], [11.835963, 2.388317, 22.233813], [9.91601, 3.497907, 13.712918], [9.914866, 3.497396, 23.299992], [0.311692, 0.169514, 18.508286], [6.07386, 7.934394, 17.063097], [7.9945, 9.042733, 19.953084], [6.073103, 7.934514, 14.781718], [7.993838, 9.043077, 22.233805], [0.30883, 0.169043, 13.711724], [0.30952, 0.170039, 23.299993], [4.153793, 0.1694, 18.508296], [9.916138, 7.934353, 17.063378], [11.836644, 9.042756, 19.953109], [9.915193, 7.933574, 14.782056], [11.835959, 9.043076, 22.233792], [4.153216, 0.167782, 13.71499], [4.151643, 0.170056, 23.299988], [7.995968, 0.169483, 18.50822], [13.757946, 7.934734, 17.063231], [15.678813, 9.042727, 19.953033], [13.756824, 7.933808, 14.781892], [15.6781, 9.043087, 22.233816], [7.995252, 0.170543, 13.713019], [7.993798, 0.170048, 23.299991]]}}, "notes_on_the_results": {"warnings": ["One barrier is too near zero for this method to settle the type of alignment."]}, "run_times": ["r²SCAN+rVV10 relaxation of a free sheet in VASP, on 10×10 k-points (3 atoms): 177 s on 16 vCPUs (AMD EPYC).", "r²SCAN and HSE06 bands of a free sheet in VASP, on 18×18 k-points (3 atoms): 328 s on 16 vCPUs (AMD EPYC).", "r²SCAN bands of a free sheet with spin–orbit coupling in VASP, on 36×36 k-points (3 atoms): 400 s on 16 vCPUs (AMD EPYC).", "r²SCAN+rVV10 relaxation of a free sheet in VASP, on 8×8 k-points (7 atoms): 272 s on 16 vCPUs (AMD EPYC).", "r²SCAN and HSE06 bands of a free sheet in VASP, on 12×12 k-points (7 atoms): 394 s on 16 vCPUs (AMD EPYC).", "r²SCAN bands of a free sheet with spin–orbit coupling in VASP, on 24×24 k-points (7 atoms): 183 s on 16 vCPUs (AMD EPYC).", "r²SCAN+rVV10 search for the stack's spacing in VASP, on 2×2 k-points (102 atoms): 2,119 s on 60 vCPUs (AMD EPYC).", "r²SCAN+rVV10 relaxation of the stack in VASP, on 2×2 k-points (102 atoms): 1,454 s on 60 vCPUs (AMD EPYC).", "r²SCAN+rVV10 energy and dipole of the stack in VASP, on 2×2 k-points (102 atoms): 801 s on 60 vCPUs (AMD EPYC).", "r²SCAN+rVV10 energy and dipole of the stack's lower sheet in VASP, on 2×2 k-points (39 atoms): 385 s on 60 vCPUs (AMD EPYC).", "r²SCAN+rVV10 energy and dipole of the stack's upper sheet in VASP, on 2×2 k-points (63 atoms): 509 s on 60 vCPUs (AMD EPYC)."]}